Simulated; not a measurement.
{"formula": "Ge3N4", "space_group": "P6_3/m", "property": "relaxed structure and ground state", "method": {"name": "r²SCAN-L", "program": "VASP 6.6.1", "in_general": "The crystal is relaxed with density functional theory in VASP, a plane-wave PAW code, using r²SCAN-L, a meta-GGA functional that takes the density's Laplacian in place of the orbitals' kinetic energy, with spin. DFT starts from a learned potential's guess (PET-MAD or PET-OMat) where that lies near the starting structure, and from the starting structure too where the guess goes far. A few collinear magnetic orders are tried wherever a moment survives, and the relaxation keeps the starting symmetry unless such an order lowers it. All this is at 0 K, for perfectly ordered crystals, without zero-point energy, spin–orbit coupling, a Hubbard U or long-range dispersion forces. VASP gives the energies, forces and stresses, and our own optimiser moves the atoms and the cell, with the stress corrected for the finite cutoff. With moments it converges badly in VASP at these settings. In our tests on 16 small magnets a tenth of its runs failed, and only four crystals had a result after four or more hours on 16 CPUs. Four elements that it doesn't take here converged in it to energies that seem too low by over 0.1 eV per atom, and a compound could do the same.", "caveats": ["In our tests this functional took one or more elements, which it isn't run on, to energies that seem too low by over 0.1 eV per atom. A compound could do the same."]}, "values": {"volume_Å3_per_atom": 12.44, "density_g_per_cm3": 5.22, "formation_energy_eV_per_atom": -0.078, "band_gap_eV": 2.17, "least_direct_gap_eV": 2.17, "magnetic_order": "none"}, "structure": {"cell": {"a": 8.067, "c": 3.09}, "sites": [["Ge", "6h", 0.1703, 0.4063, 0.25], ["N", "2c", "1/3", "2/3", 0.25], ["N", "6h", 0.3305, 0.3037, 0.25]], "relaxed_in": "r²SCAN-L", "starting_structure": "a calculated one from the Materials Project", "before_relaxation": {"space_group": "P6_3/m", "cell": {"a": 8.051, "c": 3.084}, "sites": [["Ge", "6h", 0.1709, 0.4063, 0.25], ["N", "2c", "1/3", "2/3", 0.25], ["N", "6h", 0.3304, 0.3031, 0.25]]}}, "notes_on_the_results": {"notes": ["Relaxed Ge₃N₄: space group P6_3/m, 14 atoms in the primitive cell, 12.44 Å³ per atom, 5.22 g/cm³", "Neighbours: Ge has 4 N (3 at 1.84 and 1 at 1.85 Å) [GeN₄ tetrahedron, angles 105 to 114°]. N1 has 3 Ge at 1.84 Å. N2 has 3 Ge (2 at 1.84 and 1 at 1.85 Å). The shortest Ge–Ge distance is 3.09 Å.", "Formation energy: −0.078 eV per atom, from Ge (space group Fd-3m) and N₂ molecules.", "Magnetism: no moments survive from a start with parallel spins.", "Band gap (r²SCAN-L): 2.17 eV, direct, at Γ."]}, "run_times": {"this_calculation": ["VASP, r²SCAN-L single point, 2 runs (14 atoms): 3.9 min (54 k-points, spin-polarised, light settings) and 5.1 min (160 k-points) on 4 vCPUs (AMD EPYC).", "The learned potential PET-OMat, finite-difference Hessian to precondition DFT's relaxation (14 atoms): 10 s on 4 vCPUs (AMD EPYC).", "VASP, r²SCAN-L relaxation (14 atoms, 54 k-points, 4 steps): 4.6 min on 16 vCPUs (AMD EPYC).", "VASP, r²SCAN-L single point with band energies (14 atoms, 72 k-points, bands at 70 k-points): 3.1 min on 16 vCPUs (AMD EPYC).", "Together these used 2.7 vCPU-hours."]}}